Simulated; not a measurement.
{"formula": "Rb2SbBr5", "space_group": "I4mm", "property": "Mössbauer parameters", "of": {"nucleus": "121Sb"}, "method": {"name": "r²SCAN+rVV10", "program": "dft", "known_error": "In our tests its isomer shifts missed 16 measured ones by 0.5 mm/s on average, and its quadrupole couplings missed 83 measured ones of various elements, three of them Sb's, by 10% in the median."}, "notes": ["The parameters are for atoms at rest. Velocities are for the γ ray of 37.13 keV. The coupling is eQVzz, for the ground level's tabulated quadrupole moment Q of −543 mb (Stone, IAEA, INDC(NDS)-0833, 2021).", "The isomer shift is against InSb, from the density at the nucleus by a straight line that is fitted to the measured shifts of 16 sites. In our tests that line put InSb itself at +0.47 mm/s, and not at zero. How well it ranks similar crystals hasn't been tested.", "Spin–orbit coupling is left out, which can move the gradients at and beside Sb. In our tests it moved some heavy elements' by next to nothing, and Bi's in Bi₂Se₃ by over half.", "The remaining notes are on the crystal's structure and ground state.", "The gap of a halide in r²SCAN+rVV10 is typically 25 to 35% too narrow, by our tests."], "values": {"sites": {"Sb": {"isomer_shift_mm_per_s": -6.74, "quadrupole_coupling_mm_per_s": 7.41, "Vzz_1e21_V_per_m2": -16.9, "asymmetry": 0, "Vzz_axis": "along c (towards a neighbouring Br)"}}}, "structure": {"cell": {"a": 7.918, "c": 9.266}, "sites": [["Rb", "4b", 0, 0.5, 0], ["Sb", "2a", 0, 0, 0.2363], ["Br", "2a", 0, 0, 0.5075], ["Br", "8c", 0.2484, 0.2484, 0.2516]], "relaxed_in": "r²SCAN+rVV10", "starting_structure": "a calculated one from the Alexandria database"}, "ground_state": {"method": "r²SCAN+rVV10", "program": "dft", "energy_above_hull_meV_per_atom": 27, "magnetic_order": "none"}, "notes_on_the_results": {"notes": ["By Löwdin's projections, Sb's valence shell holds 1.88 s and 2.27 p electrons, of which the p orbital along the axis of Vzz holds 0.82 electrons, and the two across it 0.73 each on average. These counts move charge from anions to cations, so they compare only between sites with like neighbours, and to about 0.03 electron. In our tests an imbalance of under 0.2 electron followed the gradient poorly. In a few test crystals an s electron was worth about −19 mm/s of shift, and a p electron +1."]}, "run_times": {"this_property": ["r²SCAN+rVV10 single point with electric field gradients (8 atoms, 5×5×5 k-mesh): 17 s on 4 vCPUs (Intel Xeon).", "r²SCAN+rVV10 single point (8 atoms, 5×5×5 k-mesh): 22 s on 4 vCPUs (Intel Xeon).", "Together these used 2.6 vCPU-minutes."]}}